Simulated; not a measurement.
{"fragment": "SiHCl3", "formula": "SiHCl3", "covered_by": "C6H6*, 3 in the cell, or 1.7 a nm²", "abbreviations": {"C6H6": "benzene, C6H6"}, "face": "C54-TiSi₂(111)", "about": "Part of a network of reactions for the thermal atomic layer deposition of TiSi2 on itself. The slab was cut from the crystal at rev-vdW-DF2's lattice (a = 4.805, b = 8.267, c = 8.541 Å), and is 6.9 Å thick, with its lowest 42% of atoms held and Si outermost. In rev-vdW-DF2 it had the lowest surface energy of 26 endings of 9 low-index faces that aren't polar, each in its smallest cell, at chemical potentials midway between those of the film's equilibria with its two neighbouring solids. In rev-vdW-DF2's tests of this slab with Cl, CO and an adatom, a finer k-mesh than the energies' moved an energy of adsorption by up to 0.01 eV (1.1%), a wider cell (where the site was the same) by 0.006 eV (0.5%), and more held layers by 0.04 eV (3.5%), where the percentages are of those energies' mean size. The film is taken to be this form of the crystal, though it may grow in another, or be amorphous.", "method": "Plane-wave PAW DFT in our DFT code. rev-vdW-DF2 made the structures and vibrations, from starts that learned potentials proposed, and r²SCAN+rVV10, optB88-vdW and RPBE are single points on those structures. optB88-vdW is close kin to rev-vdW-DF2, so their agreement shows little. RPBE has no dispersion, so it binds large fragments too weakly, to the slab and to each other. A star marks what is adsorbed. Energies are electronic, with no zero-point energy unless they say so. PET-MAD ran with D3 dispersion. The slab is Ti32Si64, with its lowest 40 atoms held, in a cell of 1.82 nm² by 25 Å, with a dipole correction. Its k-mesh is 2×2 shifted for structures and 2×2 shifted for energies, which are extrapolated from a Gaussian smearing of 0.2 eV. Each energy had a search for lower electronic states. rev-vdW-DF2's also tested for a magnet, and the other methods have spin only where it found one. In a bond or a structure the slab's atoms are marked (s) and the layer's (l), and z is from the slab's highest atom under the layer alone. Atoms count as bonded within 1.22 times the sum of their covalent radii plus 0.1 Å, and hollows of different stacking aren't told apart. Wavenumbers are with the slab held still, so by the reduced mass the stretch of a bond to one of its atoms is too low, by up to about half where that atom is much the lighter. The layer is held still too, so the stretch of a heavy atom's bond to one of its light atoms can be several times too low. The layer's copies are spectators, and whatever the equation names is added to them. Every structure has that same count, which stay whole on the slab but are arranged anew, and its energy is taken against the layer alone, as its own search arranged it, which needn't be the lowest way. What is added can squeeze the spectators into the rest of a small cell, which can cost more than on a wide face at this coverage. Only a metal atom that is added, bare or in a complex, may bond to spectators, and not if one of its ligands is their like. Any other bond to one counts as another species, and so as another step. Whether such a layer would form, or last at a process's temperature, isn't tested here.", "the_layer_alone_in_rev-vdW-DF2": {"copies_by_their_bonds": {"no bond to the slab": 3}}, "known_errors": ["Against 9 binding energies of H, O and small molecules on Ru, Rh and Ir, derived from measurements, the mean absolute error was 0.33 eV (29% of the mean size) in rev-vdW-DF2, 0.49 (43%) in r²SCAN+rVV10, 0.33 (29%) in optB88-vdW and 0.29 (25%) in RPBE. In rev-vdW-DF2, all of them were too strong. RPBE's error is mostly that of NH₃ and two alkanes, which it binds too weakly or not at all. In rev-vdW-DF2, 7 differences between them of over 0.2 eV (0.61 on average) were 25% off, and 100% had the right sign. So rev-vdW-DF2 missed our pass mark (0.2 eV and 25%, with differences under 50% off and 85% right in sign). Trends between faces are barely tested. No measured case had a halogen, a precursor or a large ligand, or was on Mo or a compound.", "That check is of clean faces. Among spectators only two values were checked, water's binding among O on Ru and CO's barrier to burning among O on Rh (with 0.44 of a layer, against the measured 0.5), and the mean absolute error was 0.18 eV (20% of the mean size) in rev-vdW-DF2, 0.33 (37%) in r²SCAN+rVV10, 0.18 (21%) in optB88-vdW and 0.27 (30%) in RPBE. These are too few for a pass.", "A lower arrangement may exist. A fragment that is no step's reactant has seldom had such a start.", "Of 161 random states and tops on covered faces, a search twice as long from another seed found one lower by over 0.1 eV for 29 (18%), by 1.12 eV at most, and only a higher one for 25. It found one for 1 of the 2 that had none.", "In 14 random cases with no spin in the narrower cells, VASP's r²SCAN+rVV10 gave the saddles' heights over their two ends within 0.008 eV of this program's on average (1.0% of their mean size), and 0.04 eV at worst."], "search": "The learned potential PET-MAD relaxed 56 starts, and then 32 changes to the lowest. The starts brought the free molecule down onto the layer or into a hole in it, or took its poses from the clean face, so a lower form may lie behind a barrier. Another learned potential relaxed the lowest again. DFT relaxed 5 of the proposed structures.", "reaction": "SiHCl3(g) → SiHCl3*", "its_energy_eV": {"covered": {"rev-vdW-DF2": -0.52, "r²SCAN+rVV10": -0.48, "optB88-vdW": -0.67, "RPBE": 0.19, "range": "0.86 eV, 185% of their mean size (0.19 eV without RPBE)", "signs": "differ, but only by RPBE's"}}, "in_rev-vdW-DF2": {"bonded": "it lies clear of the slab", "bonds_to_the_slab_Å": "none, and the nearest contact is 2.95 Å", "own_bonds_Å": {"Cl1–Si2": 2.05, "Si2–H3": 1.48, "Si2–Cl4": 2.05, "Si2–Cl5": 2.06}, "bader_charge_e": -0.07, "bader_charges_e": {"Cl1": -0.74, "Si2": 2.78, "H3": -0.63, "Cl4": -0.74, "Cl5": -0.74}, "work_function_eV": {"the_layer_alone": 4.35, "with_it": 4.49}, "wavenumbers_cm-1": "13 24 27 36 36 48 165 165 234 454 553 557 730 735 2222", "to_the_nearest_spectators_Å": ["Cl5–H(l) 2.97", "Cl4–H(l) 3.20", "Cl5–H(l) 3.32"], "structure_Å": "Cl1 0.00 0.00 3.68; Si2 0.89 1.75 3.09; H3 0.83 1.89 1.62; Cl4 2.84 1.76 3.71; Cl5 -0.11 3.32 3.96; H(l) 2.43 4.80 3.51; H(l) 3.05 -1.24 2.62; H(l) -3.17 2.23 3.25"}, "notes": ["So that value says nothing of the layer's effect, and isn't given."], "doubts": ["Some of these results are doubtful; see the notes after them."], "notes_on_the_results": {"doubts": ["In rev-vdW-DF2 2 of 5 starts of SiHCl3* didn't stay as they were. The lowest of those became SiCl3* + H*, 0.46 eV below the given state, which may be short-lived."]}, "run_times": ["a search for a fragment's layers with the learned potential PET-MAD (192 atoms): 5,663 s on 16 vCPUs (AMD EPYC).", "anneals by molecular dynamics, and relaxations with a learned potential, and not DFT (132 atoms): 143 s on one shared H100.", "relaxations with a learned potential, and not DFT, 2 runs (132 to 137 atoms): 2 to 3 s each on one shared H100.", "rev-vdW-DF2 relaxation of a slab in our DFT code, 9 runs (132 to 137 atoms): 131 to 676 s each on 16 vCPUs (AMD EPYC, Intel Xeon).", "rev-vdW-DF2 single point on a slab in our DFT code, with a search for lower electronic states, 3 runs (132 to 137 atoms): 32 to 344 s each on 16 vCPUs (AMD EPYC).", "a search for a fragment's poses with the learned potential PET-MAD (101 atoms): 418 s on 16 vCPUs (AMD EPYC).", "a search for a fragment's poses among spectators with the learned potential PET-MAD (137 atoms): 456 s on 16 vCPUs (Intel Xeon).", "r²SCAN+rVV10 single point on a slab in our DFT code, with a search for lower electronic states, 2 runs (132 to 137 atoms): 140 to 161 s each on 16 vCPUs (AMD EPYC).", "optB88-vdW single point on a slab in our DFT code, with a search for lower electronic states, 2 runs (132 to 137 atoms): 52 to 101 s each on 16 vCPUs (AMD EPYC, Intel Xeon).", "RPBE single point on a slab in our DFT code, with a search for lower electronic states, 2 runs (132 to 137 atoms): 44 to 50 s each on 16 vCPUs (AMD EPYC).", "rev-vdW-DF2 force constants of an adsorbate by finite differences in our DFT code (137 atoms): 604 s on 16 vCPUs (AMD EPYC)."]}